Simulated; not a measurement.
{"formula": "Cs2CeCl6", "space_group": "P-3m1", "property": "electric field gradients and quadrupole couplings", "method": {"name": "r²SCAN+rVV10", "program": "dft", "known_error": "In our tests on 74 crystals, 83 quadrupole couplings of various elements lay typically 10% from the measured ones, and within 25% four times in five, though small ones can be far off."}, "notes": ["The gradients are for atoms at rest. Vzz is the tensor's principal value of largest size. A coupling is the size of eQVzz/h, for the isotope's tabulated quadrupole moment Q (Stone, IAEA, INDC(NDS)-0833, 2021).", "Spin–orbit coupling is left out, which can move the gradients at and beside Ce. In our tests it moved some heavy elements' by next to nothing, and Bi's in Bi₂Se₃ by over half.", "The remaining notes are on the crystal's structure and ground state.", "The gap of a halide in r²SCAN+rVV10 is typically 25 to 35% too narrow, by our tests."], "values": {"sites": {"Cs": {"Vzz_1e21_V_per_m2": -0.98, "asymmetry": 0.0, "isotope": "133Cs", "quadrupole_coupling_size_MHz": 0.081, "highest_NQR_line_MHz": 0.017}, "Ce": {"Vzz_1e21_V_per_m2": 3.14, "asymmetry": 0.0}, "Cl": {"Vzz_1e21_V_per_m2": 3.51, "asymmetry": 0.38, "Vzz_axis": "towards a neighbouring Ce", "isotope": "35Cl", "quadrupole_coupling_size_MHz": 6.92, "highest_NQR_line_MHz": 3.55}}}, "structure": {"cell": {"a": 7.43, "c": 5.969}, "sites": [["Cs", "2d", "1/3", "2/3", 0.2633], ["Ce", "1a", 0, 0, 0], ["Cl", "6i", 0.1696, 0.8304, 0.757]], "relaxed_in": "r²SCAN+rVV10", "starting_structure": "a calculated one from the Materials Project"}, "ground_state": {"method": "r²SCAN+rVV10", "program": "dft", "energy_above_hull_meV_per_atom": 0, "magnetic_order": "none"}, "notes_on_the_results": {"notes": ["By Löwdin's projections, Cl's p orbital along the axis of Vzz holds 1.72 electrons, and the two across it 1.82 each on average. These counts move charge from anions to cations, so they compare only between sites with like neighbours, and to about 0.03 electron. In our tests an imbalance of under 0.2 electron followed the gradient poorly."]}, "run_times": {"this_property": ["r²SCAN+rVV10 single point with electric field gradients (9 atoms, 175 k-points): 38 s on 4 vCPUs (AMD EPYC).", "r²SCAN+rVV10 single point (9 atoms, 175 k-points): 33 s on 4 vCPUs (AMD EPYC).", "Together these used 4.7 vCPU-minutes."]}}